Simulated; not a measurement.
{"step": "Cu(hfac)(cod)* → Cu(hfac)* + cod*", "abbreviations": {"cod": "1,5-cyclooctadiene, C8H12", "hfac": "hexafluoroacetylacetonate, C5HO2F6"}, "face": "θ-CuAl₂(101)", "about": "Part of a network of reactions for the thermal atomic layer deposition of CuAl2 on itself. The slab was cut from the crystal at rev-vdW-DF2's lattice (a = 6.044, c = 4.870 Å), and is 6.3 Å thick, with its lowest 42% of atoms held and Al and Cu outermost. In rev-vdW-DF2 its surface energy is 20% above that of the lowest face that was tried, (001), at chemical potentials midway between those of the film's equilibria with its two neighbouring solids. In rev-vdW-DF2's tests of this slab with Cl, CO and an adatom, a finer k-mesh than the energies' moved an energy of adsorption by up to 0.03 eV (2.5%), a wider cell (where the site was the same) by 0.01 eV (1.1%), and more held layers by 0.11 eV (10.4%), where the percentages are of those energies' mean size. By rev-vdW-DF2's static energies this ending would take up more Al even at the film's Al-poor limit, so a lone fragment here binds to a face that would probably be partly covered. The film is taken to be this form of the crystal, though it may grow in another, or be amorphous.", "method": "Plane-wave PAW DFT in our DFT code. rev-vdW-DF2 made the structures and vibrations, from starts that learned potentials proposed, and r²SCAN+rVV10, optB88-vdW and RPBE are single points on those structures. optB88-vdW is close kin to rev-vdW-DF2, so their agreement shows little, and RPBE has no dispersion, so it binds large fragments too weakly. A star marks what is adsorbed. Each fragment is alone in its cell on a clean face, where a film that grows is crowded and rough. Energies are electronic, with no zero-point energy unless they say so. The slab is Al64Cu32, with its lowest 40 atoms held, in a cell of 1.88 nm² by 25 Å, with a dipole correction. Its k-mesh is 2×2 shifted for structures and 2×2 shifted for energies, which are extrapolated from a Gaussian smearing of 0.2 eV. Each energy had a search for lower electronic states. rev-vdW-DF2's also tested for a magnet, and the other methods have spin only where it found one. Wavenumbers are with the slab held still, so by the reduced mass the stretch of a bond to one of its atoms is too low, by up to about half where that atom is much the lighter. Reactants and products are each at their lowest found, and apart, from runs that aren't among those timed here. For a metal complex that any cycle doses, a whole silane, H2, O2, O3 and N2O, that is only among the forms in which it lands from the gas. Free molecules and solids were relaxed in rev-vdW-DF2 too, in cells and meshes of their own, and each method has one cutoff for them and the slab. Atoms count as bonded within 1.22 times the sum of their covalent radii plus 0.1 Å, and hollows of different stacking aren't told apart.", "search": "The learned potential PET-MAD began 32 scans, and refined the lowest, which it also tried at 24 other places. Another learned potential climbed from 32 copies of the lowest tops. DFT tried 3 of the lowest paths, and a lower one may exist. Moves between sites and conformers are taken to be faster than the step. One calculator jumped between all these structures, which is the likely cause of any warning on its trajectory's energy.", "known_errors": ["Against 15 barriers of small molecules on Ru, Rh, Ir and NiAl, derived from measurements (three are those of functionals that match molecular beams, one of them RPBE), the mean absolute error was 0.41 eV (46% of the mean size) in rev-vdW-DF2, 0.50 (55%) in r²SCAN+rVV10, 0.35 (39%) in optB88-vdW and 0.16 (18%) in RPBE. On average rev-vdW-DF2 put the 7 from the gas 0.56 eV (77%) too low, the 5 splittings on the surface 0.29 eV (31%) too low and the 3 recombinations 0.28 eV (22%) too high. In rev-vdW-DF2, 29 differences between them of over 0.2 eV (0.87 on average) were 58% off, and 86% had the right sign. So rev-vdW-DF2 missed our pass mark (0.2 eV and 25%, with differences under 50% off and 85% right in sign). RPBE met it. Trends between faces are barely tested. No measured case had a halogen, a precursor or a large ligand, or was on Mo or a silicide.", "In all 26 whole reactions that were checked against tabulated enthalpies (of metal halides, carbonyls and RuO₄), all four methods put the way from the gaseous precursor to the film too far uphill, by a mean 1.6 to 1.9 eV a molecule (47% to 57% of the mean size). Their spread doesn't show this error, and how it's shared among the steps is unknown.", "A random 162 steps were searched again on PET-MAD alone, about three times as hard and from another seed. In rev-vdW-DF2 its top was over 0.1 eV lower (about 14% of a typical barrier) in 24, and that much higher in 11. Only 10 of the lower ones were converged saddles that lead to the products, and those were at most 0.5 eV lower.", "As a test of the program alone, VASP made r²SCAN+rVV10 single points on the same structures for 1099 steps of smaller fragments without spin. Its barriers differed from our DFT code's by a mean 0.004 eV (0.6% of their mean size), and by at most 0.03."], "outcome": "The top is a saddle that was converged on DFT's forces, with a negative curvature along its mode. DFT relaxations from its two sides gave the structures before and after it. Those could stop at 0.05 eV/Å, so either may be a shelf and no true minimum.", "top_above_the_reactants_eV": {"r²SCAN+rVV10": 0.59, "optB88-vdW": 0.56, "RPBE": 0.22}, "top_above_the_free_molecule_eV": {"r²SCAN+rVV10": -2.27, "optB88-vdW": -2.3, "RPBE": 0.03, "signs": "too near zero to tell"}, "reaction_energy_eV": {"rev-vdW-DF2": -0.25, "r²SCAN+rVV10": -0.28, "optB88-vdW": -0.14, "RPBE": -0.52, "range": "0.38 eV, 128% of their mean size (0.14 eV without RPBE)", "signs": "agree"}, "rates": {"about": "By transition-state theory, at kT/h over the highest in free energy of the top and the two sides, with no tunnelling, diffusion or count of equivalent paths. Where two fragments meet, a constant is per site, and is to be multiplied by both coverages. The adsorbate's atoms vibrate harmonically on a rigid slab, with imaginary modes and those under 50 cm⁻¹ raised to that, which understates the entropy of what is loosely bound.", "°C": [200, 300, 400], "forward": {"rev-vdW-DF2_zero_point_change_to_the_top_eV": -0.03, "rev-vdW-DF2_prefactor_over_the_top_at_300_°C_per_s": "5.4e+13", "log10_rate_constant_per_s": {"rev-vdW-DF2": [8.0, 9.0, 9.8], "r²SCAN+rVV10": [7.7, 8.8, 9.6], "optB88-vdW": [8.1, 9.1, 9.8], "RPBE": [11.6, 12.1, 12.4], "range": [3.9, 3.3, 2.8], "range_without_RPBE": [0.4, 0.3, 0.2]}}, "backward": {"rev-vdW-DF2_zero_point_change_to_the_top_eV": -0.01, "rev-vdW-DF2_prefactor_over_the_top_at_300_°C_per_s": "3.6e+12", "log10_rate_constant_per_s": {"rev-vdW-DF2": [3.9, 5.4, 6.5], "r²SCAN+rVV10": [3.4, 5.0, 6.1], "optB88-vdW": [5.2, 6.5, 7.4], "RPBE": [4.7, 6.1, 7.1], "range": [1.8, 1.5, 1.3], "range_without_RPBE": [1.8, 1.5, 1.3]}}, "from_the_gas": {"about": "Of an ideal gas that is trapped at every collision, and then either leaves or takes this step, on 15 sites a nm².", "collisions_per_site_and_s_at_10_Pa": [4100.0, 3800.0, 3500.0], "log10_chance_per_collision": {"rev-vdW-DF2": [0.0, 0.0, 0.0], "r²SCAN+rVV10": [0.0, 0.0, 0.0], "optB88-vdW": [0.0, 0.0, 0.0], "RPBE": [-6.0, -5.9, -5.7], "range": [6.0, 5.9, 5.7], "range_without_RPBE": [0.0, 0.0, 0.0]}}}, "in_rev-vdW-DF2": {"apart": {"Cu(hfac)(cod)*": "Cu to 1 Al; O to 2 Al; O to 1 Al", "Cu(hfac)*": "Cu to 5 Al and 1 Cu; O to 1 Al (×2); C to 1 Cu", "cod*": "no bond to the slab"}, "along_the_path": {"before": {"eV_against_the_top_on_the_structures_mesh": -0.13, "parting_Cu1–C14_Å": 2.18, "bonded": "Cu to 1 Al and 1 Cu; O to 1 Al; O to 1 Al and 1 Cu"}, "top": {"eV_against_the_top_on_the_structures_mesh": 0.0, "parting_Cu1–C14_Å": 2.64, "bonded": "Cu to 2 Al and 1 Cu; O to 1 Al (×2)"}, "after": {"eV_against_the_top_on_the_structures_mesh": -0.5, "parting_Cu1–C14_Å": 5.21, "bonded": "Cu to 5 Al and 1 Cu; O to 1 Al (×2)"}}, "at_the_top": {"bonds_to_the_slab_Å": {"Cu1–Cu(s)": [2.33], "Cu1–Al(s)": [2.53, 2.87], "O22–Al(s)": [1.88], "O27–Al(s)": [1.85]}, "own_bonds_Å": {"C2–C4": 1.35, "C4–C6": 1.51, "C6–C9": 1.54, "C9–C12": 1.49, "C12–C14": 1.35, "C14–C16": 1.51, "C2–C19": 1.49, "C16–C19": 1.53, "Cu1–O22": 2.05, "O22–C23": 1.36, "C23–C24": 1.39, "C24–C26": 1.39, "C26–O27": 1.34, "C26–C28": 1.5, "C28–F29": 1.37, "C28–F30": 1.35, "C28–F31": 1.37, "C23–C32": 1.5, "C32–F33": 1.36, "C32–F34": 1.36, "C32–F35": 1.37}, "bader_charge_e": -1.69, "bader_charges_e": {"Cu1": 0.05, "C2": -0.06, "C4": -0.07, "C6": 0.06, "C9": 0.04, "C12": -0.05, "C14": -0.08, "C16": 0.05, "C19": 0.04, "O22": -1.3, "C23": 0.55, "C24": 0.01, "C26": 0.6, "O27": -1.31, "C28": 1.7, "F29": -0.64, "F30": -0.63, "F31": -0.63, "C32": 1.7, "F33": -0.63, "F34": -0.63, "F35": -0.63}, "work_function_eV": {"clean": 4.58, "with_it": 4.31}, "d_band_centre_of_the_bonded_atoms_when_clean_eV": -3.3, "moment_of_the_cell_μB": 0.81, "largest_move_of_a_slab_atom_Å": 0.35, "wavenumbers_cm-1": "40i 24 31 37 38 43 49 51 68 69 73 79 88 97 101 111 137 151 160 194 212 228 247 250 252 277 279 301 326 330 369 395 446 452 476 490 505 524 569 580 596 618 625 636 662 701 705 708 772 775 805 825 834 876 880 908 959 972 988 995 1001 1005 1005 1029 1038 1056 1085 1093 1104 1141 1170 1186 1208 1238 1254 1257 1259 1286 1305 1311 1342 1353 1383 1387 1393 1398 1400 1431 1465 1478 1626 1641 2827 2854 2915 2916 2959 2968 2986 2989 3001 3017 3020 3067 3127", "structure_Å": "Cu1 0.00 0.00 1.22; C2 0.23 -3.83 2.74; H3 -0.18 -4.57 2.04; C4 1.55 -3.94 3.01; H5 2.05 -4.78 2.52; C6 2.43 -3.11 3.90; H7 3.38 -3.66 4.04; H8 2.00 -3.00 4.91; C9 2.80 -1.73 3.35; H10 3.66 -1.33 3.92; H11 3.19 -1.83 2.32; C12 1.76 -0.66 3.35; H13 2.15 0.32 3.04; C14 0.46 -0.67 3.73; H15 -0.03 0.31 3.75; C16 -0.38 -1.81 4.27; H17 -1.30 -1.37 4.68; H18 0.12 -2.29 5.12; C19 -0.80 -2.87 3.25; H20 -1.26 -2.37 2.37; H21 -1.62 -3.47 3.67; O22 -1.85 0.80 1.58; C23 -2.37 0.95 2.83; C24 -3.33 0.10 3.35; H25 -3.63 0.22 4.39; C26 -3.94 -0.89 2.59; O27 -3.83 -0.97 1.25; C28 -4.84 -1.93 3.20; F29 -6.12 -1.84 2.72; F30 -4.90 -1.81 4.55; F31 -4.42 -3.20 2.92; C32 -1.94 2.19 3.55; F33 -2.09 2.08 4.89; F34 -0.63 2.50 3.31; F35 -2.65 3.29 3.16; Al(s) -0.66 -2.09 -0.64; Cu(s) 1.54 -0.78 -0.36; Al(s) 1.37 1.76 0.01; Al(s) -3.00 0.29 0.18"}}, "notes": ["Whatever has over nine atoms other than H is in a wider cell than the rest. Each energy is taken against its own cell's clean slab."], "doubts": ["Some of these results are doubtful; see the notes after them."], "notes_on_the_results": {"doubts": ["On PET-MAD the molecule broke as it landed in 14 of 112 tries, so it probably also has a faster way to split than this one."]}, "run_times": ["a search for a fragment's poses with the learned potential PET-MAD (131 atoms): 1,926 s on 16 vCPUs (AMD EPYC).", "a search for a step's saddles with the learned potential PET-MAD (131 atoms): 2,999 s on 16 vCPUs (Intel Xeon).", "rev-vdW-DF2 search for a saddle and its ends in our DFT code, with the learned potential PET-MAD choosing the steps, 2 runs (131 atoms): 1,933 to 3,127 s each on 16 vCPUs (AMD EPYC, Intel Xeon).", "rev-vdW-DF2 relaxation of a slab in our DFT code (96 atoms): 142 s on 16 vCPUs (Intel Xeon).", "rev-vdW-DF2 single point on a slab in our DFT code, with a search for lower electronic states, 3 runs (96 to 131 atoms): 40 to 334 s each on 16 vCPUs (AMD EPYC, Intel Xeon).", "r²SCAN+rVV10 single point on a slab in our DFT code, with a search for lower electronic states, 2 runs (96 to 131 atoms): 136 to 539 s each on 16 vCPUs (Intel Xeon).", "optB88-vdW single point on a slab in our DFT code, with a search for lower electronic states, 2 runs (96 to 131 atoms): 31 to 207 s each on 16 vCPUs (AMD EPYC).", "RPBE single point on a slab in our DFT code, with a search for lower electronic states, 2 runs (96 to 131 atoms): 27 to 178 s each on 16 vCPUs (AMD EPYC).", "searches for saddles and their ends with a learned potential, and not DFT (131 atoms): 41 s on one shared H100.", "rev-vdW-DF2 force constants of an adsorbate by finite differences in our DFT code, 6 runs (131 atoms): 1,616 to 3,075 s each on 16 vCPUs (AMD EPYC, Intel Xeon)."]}